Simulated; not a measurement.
{"formula": "Na2Ti2As2O", "space_group": "I4/mmm", "property": "relaxed structure and ground state", "method": {"name": "vdW-DF-cx", "program": "VASP 6.6.1", "in_general": "The crystal is relaxed with density functional theory in VASP, a plane-wave PAW code, using vdW-DF-cx, a nonlocal van der Waals functional, with spin. DFT starts from a learned potential's guess (PET-MAD or PET-OMat) where that lies near the starting structure, and from the starting structure too where the guess goes far. A few collinear magnetic orders are tried wherever a moment survives, and the relaxation keeps the starting symmetry unless such an order lowers it. All this is at 0 K, for perfectly ordered crystals, without zero-point energy, spin–orbit coupling or a Hubbard U. VASP gives the energies, forces and stresses, and our own optimiser moves the atoms and the cell, with the stress corrected for the finite cutoff.", "caveats": ["The ground state's runs didn't search the filling of the open d or f shell, so a state of lower energy, perhaps with a gap, may have been missed."]}, "notes": ["This is the lowest state found from two collinear starts."], "structure": {"cell": {"a": 4.034, "c": 15.275}, "sites": [["Na", "4e", 0, 0, 0.1817], ["Ti", "4c", 0, 0.5, 0], ["As", "4e", 0, 0, 0.3825], ["O", "2a", 0, 0, 0]], "relaxed_in": "vdW-DF-cx", "starting_structure": "a calculated one from the Materials Project", "before_relaxation": {"space_group": "I4/mmm", "cell": {"a": 4.07, "c": 15.477}, "sites": [["Na", "4e", 0, 0, 0.182], ["Ti", "4c", 0, 0.5, 0], ["As", "4e", 0, 0, 0.3825], ["O", "2a", 0, 0, 0]]}}, "values": {"volume_Å3_per_atom": 17.75, "density_g_per_cm3": 4.11, "formation_energy_eV_per_atom": -1.3, "band_gap_eV": 0.0, "magnetic_order": "ferromagnetic", "net_spin_moment_μB_per_formula_unit": 0.2, "largest_atomic_spin_moment_μB": 0.06}, "notes_on_the_results": {"notes": ["Relaxed Na₂Ti₂As₂O: space group I4/mmm, 7 atoms in the primitive cell, 17.75 Å³ per atom, 4.11 g/cm³", "Neighbours: Na has 1 O at 2.78 Å and 5 As (4 at 3.02 and 1 at 3.07 Å) [NaOAs₅ octahedron, angles 71 to 109°]. Ti has 2 O at 2.02 Å (180° apart), 4 As at 2.70 Å and 4 Ti at 2.85 Å [TiO₂As₄ octahedron, angles 83 to 97°]. As has 4 Ti at 2.70 Å and 5 Na (4 at 3.02 and 1 at 3.07 Å). O has 4 Ti at 2.02 Å and 2 Na at 2.78 Å. The shortest Na–Ti distance is 3.43 Å and Na–Na 3.53 Å.", "Formation energy: −1.300 eV per atom, from bcc Na (space group Im-3m), ω-Ti (space group P6/mmm; vdW-DF-cx puts this form 14 meV per atom lower than hcp Ti), grey As (space group R-3m) and O₂ molecules.", "Magnetism: undecided, since no order with opposed spins was tried. The results here are for parallel spins, which make it ferromagnetic, with a net moment of 0.20 μB per formula unit (μ₀M = 0.019 T). The pairs that O bridges at over 140° are Ti–O–Ti at 4.03 Å (180°). The moments within atomic spheres, whose radii are about 0.4 of each atom's shortest bond and so grow with it, are Ti 0.06 μB. DFT often gives a metal weak moments that the real one lacks, so these may not be real.", "Band gap (vdW-DF-cx): none, so it is a metal. The density of states at the Fermi level, averaged over about 0.1 eV, is 0.53 per eV per atom. Its spin polarisation is 2%, in favour of the minority spin."]}, "run_times": {"this_calculation": ["The learned potential PET-MAD, first guess at the structure, which DFT may not use (7 atoms): 23 s on 4 vCPUs (AMD EPYC).", "VASP, vdW-DF-cx single point, 4 runs (7 atoms): from 46 s (243 k-points, light settings) to 2.1 min (400 k-points, spin-polarised) on 16 vCPUs, summing to 5.2 min.", "The learned potential PET-OMat, finite-difference Hessian to precondition DFT's relaxation (7 atoms): 11 s on 4 vCPUs (AMD EPYC).", "VASP, vdW-DF-cx relaxation (7 atoms, 243 k-points, spin-polarised, 4 steps): 5.6 min on 16 vCPUs (AMD EPYC).", "VASP, vdW-DF-cx single point with band energies (7 atoms, 400 k-points, bands at 111 k-points, spin-polarised): 2.8 min on 16 vCPUs (Intel Xeon).", "Together these used 3.7 vCPU-hours."]}}